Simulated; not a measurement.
{"formula": "PtCrTiO6", "space_group": "P4_2nm", "property": "orbital make-up of the electronic states", "method": {"name": "r²SCAN, with Löwdin's projections of the states", "program": "our DFT code", "known_error": "In our tests on 61 crystals, our DFT code and VASP agreed within 0.05 eV on a centre and 1 point on a share nine times in ten, but another choice of orbitals often changes a share by 10 to 60% of itself, and typically moves a centre by 0.1 eV, or by 0.3 for an early metal's d and 0.7 for a metal's p."}, "notes": ["Our DFT code projects the states on free atoms' orbitals, made orthogonal by Löwdin's method, and our own script averages over energy, so counts and shares are approximate.", "A shell's centre is the mean energy of the middle 80% of its filled states, over all its element's atoms, and its marks are the means around their 10% and 90% points. Its count includes its share of the bonds, so a formally empty shell has one too.", "What a shell has below the lowest energy that is counted, as in the 2s bands of N, O and F, is left out, so its count can be short.", "Energies are from the Fermi level, and states are counted down to −12 eV. A shell may have gaps between its marks, so its centre is a mean and needn't be a level. Weight in a distant band can pull a mark far out, and the centre too.", "Densities of states are of both spins, and are converged to about 5%, except beside narrow peaks and in dips. Those at the Fermi level are averaged over about 0.1 eV, so beside a steep edge they take in its tail.", "The rest of the states lies in shells that aren't named, such as most elements' outer s, or in no orbital, as between the atoms. Most metals' empty p shells aren't projected on, so their neighbours' counts and shares take in part of that weight.", "These states are calculated without spin–orbit coupling, which would split Pt 5d.", "The remaining notes are on the crystal's structure and ground state.", "Without a U, r²SCAN can turn an insulating oxide or halide with moments into a metal.", "r²SCAN can give a metal moments that are too large, or that the real one lacks, and can choose the wrong order."], "values": {"filled_shells": {"Pt 5d": {"electrons_per_atom": 7.5, "centre_eV": -4.47, "lower_mark_eV": -7.3, "upper_mark_eV": -1.1}, "Cr 3d": {"electrons_per_atom": 4.0, "centre_eV": -3.26, "lower_mark_eV": -6.6, "upper_mark_eV": -0.7}, "Ti 3d": {"electrons_per_atom": 1.9, "centre_eV": -4.48, "lower_mark_eV": -7.0, "upper_mark_eV": -1.5}, "O 2p": {"electrons_per_atom": 4.9, "centre_eV": -4.11, "lower_mark_eV": -6.9, "upper_mark_eV": -1.4}}, "states_at_the_fermi_level_per_eV_per_atom": 0.031, "mean_states_per_eV_per_atom_in_ranges_from_the_fermi_level": {"−1.5 to 0 eV": 0.46, "−0.3 to 0 eV": 0.11, "0 to 0.3 eV": 0.22, "0 to 1.5 eV": 0.13}, "shares_at_the_fermi_level_percent": {"Cr 3d": 45, "O 2p": 40, "Pt 5d": 8, "Ti 3d": 4, "the rest": 3}, "states_at_the_fermi_level_per_eV_per_atom_of_its_element": {"Pt 5d": 0.022, "Cr 3d": 0.13, "Ti 3d": 0.01, "O 2p": 0.019}}, "structure": {"cell": {"a": 4.529, "c": 8.999}, "sites": [["Pt", "2a", 0, 0, 0], ["Cr", "2a", 0, 0, 0.3352], ["Ti", "2a", 0, 0, 0.6659], ["O", "4c", 0.1938, 0.1938, 0.1733], ["O", "4c", 0.1913, 0.1913, 0.5008], ["O", "4c", 0.2032, 0.2032, 0.8295]], "relaxed_in": "r²SCAN", "starting_structure": "a calculated one from the Alexandria database"}, "ground_state": {"method": "r²SCAN", "program": "our DFT code", "energy_above_hull_meV_per_atom": 25, "magnetic_order": "ferromagnetic"}, "notes_on_the_results": {"notes": ["Within 1.5 eV of the Fermi level the density of states, per eV and atom and averaged over about 0.1 eV, is highest (0.90) at −1.45 eV. Unaveraged, it is under 0.002, as in a gap or a very light band, from about +0.48 to +0.78 eV."]}, "run_times": {"this_property": ["Our DFT code, r²SCAN single point with density of states (18 atoms, 256 k-points, 1,800-point k-mesh for the density of states, spin-polarised): 1.8 min on 16 vCPUs (AMD EPYC)."]}}